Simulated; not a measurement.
{"formula": "Co2Nb4MoSe12", "space_group": "C2/m", "property": "band gap", "method": {"name": "HSE06, without phonons or spin–orbit coupling", "program": "dft", "known_error": "In our tests HSE06 left no gap in two magnets that are measured to have one of about 1 eV or more."}, "notes": ["The calculation keeps the crystal's symmetry, so it could miss a gap that needs orbitals or charges to order, or atoms to pair.", "Spin–orbit coupling, which is left out, can open a gap in a partly filled 4d or 5d shell.", "The remaining notes are on the crystal's structure and ground state.", "r²SCAN+rVV10 can give a metal moments that are too large, or that the real one lacks, and can choose the wrong order."], "caution": "The crystal's structure or ground state is in some doubt; see the notes after the results.", "structure": {"cell": {"a": 13.177, "b": 3.379, "c": 19.351, "beta": 108.99}, "sites": [["Co", "4i", 0.2282, 0, 0.2835], ["Nb", "4i", 0.2594, 0, 0.5942], ["Nb", "4i", 0.3789, 0, 0.8499], ["Mo", "2a", 0, 0, 0], ["Se", "4i", 0.0386, 0, 0.8817], ["Se", "4i", 0.1277, 0, 0.453], ["Se", "4i", 0.1961, 0, 0.0752], ["Se", "4i", 0.1883, 0, 0.7634], ["Se", "4i", 0.3761, 0, 0.3907], ["Se", "4i", 0.4015, 0, 0.7191]], "relaxed_in": "r²SCAN+rVV10", "starting_structure": "a calculated one from the Open Quantum Materials Database"}, "values": {"band_gap_eV": 0.0}, "ground_state": {"method": "r²SCAN+rVV10", "program": "dft", "energy_above_hull_meV_per_atom": 98, "band_gap_eV": 0.0, "magnetic_order": "antiferromagnetic"}, "notes_on_the_results": {"notes": ["The valence and conduction bands overlap, by at least 0.40 eV.", "The remaining notes are on the crystal's structure and ground state.", "In its magnetic order, a distortion shifts atoms by up to 0.04 Å, which is averaged out in the structure that is given."]}, "run_times": {"this_property": ["HSE06 single point with band energies, 2 runs (38 atoms, 9 k-points, bands at 3 k-points, spin-polarised): 3.4 to 5.6 min each on 32 vCPUs (Intel Xeon).", "PBEsol+U single point, 5 runs (38 atoms, 9 k-points, spin-polarised): 21 to 32 s each on 16 vCPUs (Intel Xeon), summing to 2.1 min.", "PBEsol+U search for the lowest filling of the orbitals (38 atoms, 9 k-points, spin-polarised, light settings): 6.7 min on 16 vCPUs (Intel Xeon).", "Together these used 7.2 vCPU-hours."]}}